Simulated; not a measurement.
{"formula": "RbCaNpBr6", "space_group": "P-31c", "property": "band gap", "method": {"name": "HSE06, without phonons or spin–orbit coupling", "program": "dft", "known_error": "We have no test on such magnets, and in our tests on four magnetic dioxides of actinides HSE06 missed the measured gap by 0.3 eV on average."}, "notes": ["The least direct gap is taken within one spin.", "Spin–orbit coupling, which is left out, splits a partly filled f shell, and may change this gap markedly.", "The remaining notes are on the crystal's structure and ground state.", "A partly filled 5f shell has several states in r²SCAN, and a calculation can end in one that is up to 0.1 eV per atom above the lowest, with another gap and another ranking of the magnetic orders.", "The ground state's moments on neptunium are the spins alone, without the orbital moments that spin–orbit coupling brings. The real moments on neptunium, and their order, may be quite different, or they may vanish.", "r²SCAN puts the filled 5f levels of neptunium too high and the empty ones too low, so the real gap may be much wider than r²SCAN's, as it was by 1.5 to 2 eV in our tests of three dioxides.", "r²SCAN+rVV10 can choose the wrong magnetic order, or give one to a crystal that really has none."], "caution": "The crystal's structure or ground state is in some doubt; see the notes after the results.", "values": {"band_gap_eV": 3.79, "gap_type": "indirect", "valence_top_at": "Γ", "conduction_bottom_at": "L", "least_direct_gap_eV": 3.83, "least_direct_gap_at": "Γ", "band_gap_with_spin_orbit_eV": null}, "structure": {"cell": {"a": 7.536, "c": 14.028}, "sites": [["Rb", "2b", 0, 0, 0], ["Ca", "2c", "1/3", "2/3", 0.25], ["Np", "2d", "2/3", "1/3", 0.25], ["Br", "12i", -0.0015, 0.3744, 0.6319]], "relaxed_in": "r²SCAN+rVV10", "starting_structure": "a calculated one from the Alexandria database"}, "ground_state": {"method": "r²SCAN+rVV10", "program": "dft", "energy_above_hull_meV_per_atom": 49, "band_gap_eV": 1.91, "band_gap_with_spin_orbit_eV": 1.75, "magnetic_order": "ferromagnetic", "kind_of_order_is_decided_in_this_method": false}, "notes_on_the_results": {"notes": ["Both edges belong to the majority spin.", "HSE06 with spin–orbit coupling isn't set up here for magnets. The change that the coupling makes in r²SCAN+rVV10 would leave a gap of 3.63 eV, but what it does to this partly filled shell there needn't hold in HSE06.", "The remaining notes are on the crystal's structure and ground state.", "The magnetic order is undecided, since the lowest states are too close to rank with confidence.", "A distortion to a lower symmetry strains the crystal by up to 0.9% and shifts atoms by up to 0.04 Å, which is averaged out in the structure that is given."]}, "run_times": {"this_property": ["HSE06 single point with band energies, 2 runs (18 atoms, 12 k-points, bands at 3 k-points, spin-polarised): 9.7 to 14 min each on 32 vCPUs (Intel Xeon).", "PBEsol+U single point, 3 runs (18 atoms, 4 k-points, spin-polarised): 37 s to 2.8 min each on 4 vCPUs (Intel Xeon), summing to 4.3 min.", "PBEsol+U search for the lowest filling of the orbitals (18 atoms, 4 k-points, spin-polarised, light settings): 7.2 min on 4 vCPUs (Intel Xeon).", "Together these used 13 vCPU-hours."]}}